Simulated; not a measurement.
{"formula": "Er2SiO4Se", "space_group": "Pbcm", "property": "elastic stiffness", "method": {"name": "r²SCAN, from the stresses under strains of about 1% with the atoms relaxed, at 0 K", "program": "our DFT code", "known_error": "In our tests of r²SCAN on semiconductors and insulators without moments, the bulk modulus was typically 6% from the measured one (167 crystals), and the shear modulus 4%, mostly too high (57)."}, "notes": ["The constants are the independent ones, in Voigt's notation, with x along a and y in the plane of a and b.", "The first three moduli are a polycrystal's, as Hill's means of Reuss's and Voigt's bounds, and they give the sound speeds and the Debye temperature. The hydrostatic bulk modulus is a single crystal's, in the limit of zero pressure. The minimum conductivity is Cahill's estimate of what vibrations alone would carry in the same solid fully disordered, at high temperature, and isn't the crystal's.", "An elastically stable crystal can still have unstable vibrations.", "With 4f held in the core, any softening from those electrons' order or their response to a strain is left out. In our tests on 19 such crystals of trivalent lanthanides, eight of them elements, the bulk modulus was typically 4% from the measured one.", "The remaining notes are on the crystal's structure and ground state.", "Er is calculated as trivalent, with its 4f electrons held in the core, so their moment and levels are left out. Its PAW file is pslibrary's, regenerated with an added f projector that was set by agreement with VASP.", "The gap in r²SCAN is usually too narrow, but the 4f levels that are left out, above all Pr's and Tb's, can really lie inside a wide gap, and make the real one narrower still."], "structure": {"cell": {"a": 5.948, "b": 6.859, "c": 10.692}, "sites": [["Er", "4c", 0.1079, 0.25, 0], ["Er", "4d", 0.368, 0.5272, 0.25], ["Si", "4c", 0.6126, 0.25, 0], ["O", "8e", 0.2229, 0.5674, 0.0317], ["O", "8e", 0.4446, 0.2414, 0.6212], ["Se", "4d", 0.0751, 0.871, 0.25]], "relaxed_in": "r²SCAN", "starting_structure": "a calculated one from the Materials Project"}, "values": {"bulk_modulus_GPa": 125, "shear_modulus_GPa": 71.3, "young_modulus_GPa": 180, "poisson_ratio": 0.26, "elastically_stable": true, "elastic_constants_GPa": {"C11": 218, "C12": 83.6, "C13": 60.4, "C22": 249, "C23": 70.0, "C33": 230, "C44": 65.1, "C55": 57.0, "C66": 76.8}, "density_g_per_cm3": 7.7, "hydrostatic_bulk_modulus_GPa": 124, "bulk_modulus_bounds_GPa": [124, 125], "shear_modulus_bounds_GPa": [70.5, 72.0], "universal_anisotropy_index": 0.12, "bulk_over_shear_modulus": 1.75, "young_moduli_along_x_y_z_GPa": [184, 207, 203], "linear_compressibilities_along_x_y_z_per_TPa": [2.93, 2.21, 2.91], "longitudinal_sound_speed_km_per_s": 5.34, "transverse_sound_speed_km_per_s": 3.04, "mean_sound_speed_km_per_s": 3.38, "debye_temperature_K": 421, "minimum_lattice_thermal_conductivity_W_per_m_K": 1.1}, "measured": ["Measured: density 7.562 g/cm³ (X-ray density)."], "ground_state": {"method": "r²SCAN", "program": "our DFT code", "energy_above_hull_meV_per_atom": 2, "magnetic_order_without_4f_moments": "none"}, "run_times": {"this_property": ["Our DFT code, r²SCAN relaxation in a fixed cell for the elastic constants, 7 runs (32 atoms, 48 k-points): from 19 s (2 steps) to 76 s (5 steps) on 16 vCPUs, summing to 4.8 min."]}}